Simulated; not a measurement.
{"formula": "C12H18N2O2", "space_group": "C2/c", "property": "spin–orbit splittings at the band edges", "method": {"name": "r²SCAN with spin–orbit coupling", "program": "dft", "known_error": "In our tests on 11 semiconductors with no atom heavier than tellurium, r²SCAN's split-off energies were typically 5% under the measured ones (in Carrier and Wei, arXiv:cond-mat/0403409), while its gaps are usually too narrow, and its spin splittings have had only one test against measurement (Sakano et al., arXiv:1205.3005)."}, "notes": ["The bands, and so the gap, were made self-consistent with spin–orbit coupling, with no atom moved.", "The crystal has an inversion, which with time reversal keeps every level twofold, so no band's spins are split.", "Coordinates of k are in the reciprocal axes of the conventional cell.", "The remaining notes are on the crystal's structure and ground state.", "In a crystal of molecules, the gap in r²SCAN+rVV10 was typically 35 to 45% narrower than by G₀W₀ in our tests."], "values": {"r²SCAN_gap_without_the_coupling_eV": 3.39, "r²SCAN_gap_with_the_coupling_eV": 3.39, "valence_top_at": "near k = (0, 0.17, 0)", "conduction_bottom_at": "near k = (1, 0, −0.17)", "valence_spin_splitting_meV": 0, "valence_spin_splitting_coefficient_α_eV_Å": 0, "conduction_spin_splitting_meV": 0, "conduction_spin_splitting_coefficient_α_eV_Å": 0}, "structure": {"cell": {"a": 11.768, "b": 9.195, "c": 11.289, "beta": 119.62}, "sites": [["C", "8f", 0.0443, 0.066, 0.151], ["C", "8f", 0.0628, 0.3461, 0.6711], ["C", "8f", 0.0733, 0.348, 0.8911], ["C", "8f", 0.0742, 0.2872, 0.2756], ["C", "8f", 0.1009, 0.0559, 0.3859], ["C", "8f", 0.1353, 0.3466, 0.8135], ["H", "8f", 0.0538, 0.1319, 0.0759], ["H", "8f", 0.0858, 0.0416, 0.6558], ["H", "8f", 0.0962, 0.3477, 0.206], ["H", "8f", 0.1303, 0.354, 1.0014], ["H", "8f", 0.1277, 0.3361, 0.3765], ["H", "8f", 0.1301, 0.0568, 0.8857], ["H", "8f", 0.1645, 0.1031, 0.4861], ["H", "8f", 0.2177, 0.3542, 0.6485], ["H", "8f", 0.2411, 0.3487, 0.8639], ["O", "8f", 0.1189, 0.3452, 0.5914], ["N", "8f", 0.1211, 0.1365, 0.2848]], "relaxed_in": "r²SCAN+rVV10", "starting_structure": "a measured one from the Crystallography Open Database"}, "ground_state": {"method": "r²SCAN+rVV10", "program": "dft", "energy_above_hull_meV_per_atom": 166, "magnetic_order": "none"}, "notes_on_the_results": {"notes": ["Without the coupling, neither edge is a threefold level that lies clear of the other bands, so no split-off energy is given.", "The remaining notes are on the crystal's structure and ground state.", "Its volume ends 7% smaller than in the measured structure from which it began. The calculation leaves out thermal and zero-point expansion."]}, "run_times": {"this_property": ["r²SCAN single point, 2 runs (68 atoms): 11 s (18 k-points) and 23 s (75 k-points) on 16 vCPUs (Intel Xeon).", "r²SCAN single point with band energies, 2 runs (68 atoms, 18 k-points): 15 s (bands at 12 k-points) and 23 s (bands at 66 k-points) on 16 vCPUs (Intel Xeon).", "r²SCAN+SOC single point with band energies (68 atoms, 18 k-points, with a search for the band edges over many further k-points): 28 s on 16 vCPUs (Intel Xeon).", "Together these used 27 vCPU-minutes."]}}